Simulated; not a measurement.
{"formula": "Sr2BeZrS5", "space_group": "Cmc2_1", "property": "effective masses", "method": {"name": "r²SCAN without spin–orbit coupling or phonons, as the bare bands' conductivity masses, averaged over each edge's carriers at 300 K", "program": "The DFT code and BoltzTraP2 26.3.1", "known_error": "In our tests against HSE06 with spin–orbit coupling, r²SCAN's mean masses were 8% off for the electrons of 12 semiconductors and 13% off for the holes of nine, which were mostly too light."}, "notes": ["A carrier's mass is the harmonic mean over directions.", "The distance to the next band is the least at one k-point, among the states within 0.1 eV of the edge.", "Coordinates of k are in the reciprocal axes of the conventional cell.", "The remaining notes are on the crystal's structure and ground state.", "The gap in r²SCAN is typically 20 to 30% too narrow, by our tests."], "values": {"electron_mass_mₑ": 0.6, "electron_masses_by_direction_mₑ": {"along a": 0.26, "along c": 1.1, "along b": 4.3}, "electron_density_of_states_mass_mₑ": 0.93, "effective_density_of_conduction_states_at_300_K_per_cm3": 2.2e+19, "conduction_bottom_at": "zone-boundary point k = (0, 1, 0)", "distance_to_the_next_conduction_band_eV": 0.2, "hole_mass_mₑ": 1.5, "hole_masses_by_direction_mₑ": {"along c": 1.2, "along a": 1.7, "along b": 1.8}, "hole_density_of_states_mass_mₑ": 2.0, "effective_density_of_valence_states_at_300_K_per_cm3": 7.3e+19, "valence_top_at": "Γ", "distance_to_the_next_valence_band_eV": 0.0}, "structure": {"cell": {"a": 3.84, "b": 16.953, "c": 12.292}, "sites": [["Sr", "4a", 0, 0.1132, 0], ["Sr", "4a", 0, 0.1197, 0.3543], ["Be", "4a", 0, 0.4376, 0.2608], ["Zr", "4a", 0, 0.1982, 0.6607], ["S", "4a", 0, 0.0473, 0.6699], ["S", "4a", 0, 0.2979, 0.02], ["S", "4a", 0, 0.311, 0.3059], ["S", "4a", 0, 0.3458, 0.6754], ["S", "4a", 0, 0.4967, 0.405]], "relaxed_in": "r²SCAN", "starting_structure": "a calculated one from the Alexandria database"}, "ground_state": {"method": "r²SCAN", "program": "dft", "energy_above_hull_meV_per_atom": 40, "magnetic_order": "none"}, "run_times": {"this_property": ["r²SCAN single point with band energies, 6 runs (18 atoms, 24 k-points): from 15 s (bands at 34 k-points) to 51 s (bands at 97 k-points) on 16 vCPUs (Intel Xeon), summing to 3.7 min.", "r²SCAN single point with band energies (18 atoms, 24 k-points, bands at 1 k-point): 12 s on 4 vCPUs (Intel Xeon).", "BoltzTraP2, band interpolation and Boltzmann transport (18 atoms, 7 bands, 459 irreducible k-points): 11 s on 4 vCPUs (AMD EPYC).", "Together these used 61 vCPU-minutes."]}}